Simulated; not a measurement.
{"formula": "Al3O3N", "space_group": "R-3m", "property": "doping limits", "method": {"name": "r²SCAN supercells of the charged native defects, at one k-point, corrected for their size, and set against HSE06's band edges", "program": "VASP 6.6.1, with our DFT code for the band edges and the permittivity, and pydefect 0.10.1 for the correction", "known_error": "Where two crystals' limits differed by 0.75 eV or more, the one with the lower value had reached the higher measured carrier density in 26 of 26 p-type pairs, mostly against three oxides, and 36 of 47 n-type ones, and in wide gaps the limits can be too hopeful by 0.7 eV or more."}, "notes": ["The limits are from vacancies of Al, O and N; interstitial Al, O and N; the antisites O on N, O on Al, N on Al, Al on O, Al on N and N on O. Net charges are in brackets, with any spin. With its electrons paired, each is taken at its usual charges, or, if it has none, at growing charges of both signs, up to one that is too great for it, and beyond 4 only as far as its ions' full charges lead. Unpaired electrons are tried where one of those states has a level for them. A listed state needn't be the defect's stable one anywhere in the gap, and at a high charge may include carriers that the host traps beside it. The supercell has 84 atoms, and its images lie 9.8 Å apart. There, at one mean-value k-point, away from Γ, VASP relaxed 162 defect structures with PBEsol, and then, with r²SCAN, each defect's best at each charge that it held. A relaxation stops, often at its first step in the second functional, once it is predicted to gain under 4 meV more in the first or 8 meV in the second, and that gain is counted. One that runs out of steps may have up to 50 meV left. The size correction (after Kumagai and Oba) uses a static permittivity of 9.6 to 10.2 by axis.", "A limit is the Fermi level at which the first of these native defects costs nothing, and says nothing of whether a dopant dissolves or is shallow.", "The remaining notes are on the crystal's structure and ground state.", "The gap in r²SCAN is typically 20 to 30% too narrow, by our tests."], "caution": "Some of these results are doubtful; see the notes after them.", "values": {"host_band_gap_eV": 5.85, "p_type_limit_above_valence_band_eV": 2.88, "n_type_limit_below_conduction_band_eV": 1.32, "growth_for_these_limits": "the best for each doping"}, "structure": {"cell": {"a": 5.617, "c": 13.954}, "sites": [["Al", "3a", 0, 0, 0], ["Al", "6c", 0, 0, 0.3675], ["Al", "9d", 0.5, 0, 0.5], ["O", "18h", 0.1579, 0.8421, 0.0826], ["N", "6c", 0, 0, 0.2376]], "relaxed_in": "r²SCAN", "starting_structure": "a calculated one from the Materials Project"}, "ground_state": {"method": "r²SCAN", "program": "our DFT code", "energy_above_hull_meV_per_atom": 57, "magnetic_order": "none"}, "notes_on_the_results": {"notes": ["Aligned by the mean electrostatic potential, HSE06's valence-band top lies 0.78 eV below r²SCAN's, and its conduction-band bottom 0.06 eV above r²SCAN's, whose gap is 5.01 eV with the supercell's settings. The chemical potentials are bounded by the crystal's competing phases, calculated in our DFT code with r²SCAN at 0 K, and by N₂ and O₂ at 1000 K and 1 bar, with free energies from CODATA and the NIST-JANAF tables. Any lower form of its own formula is ignored. These energies put the crystal 57 meV per atom above its competing phases of other formulas, so it is taken as level with them, which narrows the chemical potentials' range or fixes them. No growth is in equilibrium with so unstable a crystal. Its own atoms' chemical potentials are on average 0.06 eV higher than those that are used, and one element's may be many times that, which could shift a limit either way.", "p-type limit: 2.88 eV, counted from the valence-band top into the gap. With the Fermi level there, O on N (+) costs nothing. This is with chemical potentials, counted from the elements at 0 K, of −2.23 eV for Al, −4.03 eV for O and −1.03 eV for N, in equilibrium with N₂ gas at 1000 K and 1 bar, solid AlN from the Materials Project and solid Al₂O₃ from the Materials Project.", "In that growth, with the Fermi level at the valence-band top, the formation energies, in the order in which the donors would pin it, are −2.88 eV for O on N (+), −1.59 eV for the O vacancy (2+), −2.37 eV for the N vacancy (3+), −1.23 eV for the N vacancy (2+, spin 1/2), −2.42 eV for Al on O (5+), −1.59 eV for Al on O (4+, spin 1/2), −1.36 eV for Al on N (6+), −0.97 eV for Al on N (5+, spin 1/2), −0.46 eV for Al on O (3+), −0.29 eV for Al on N (4+), −0.12 eV for interstitial Al (3+), 0.49 eV for the N vacancy (+), 0.58 eV for the O vacancy (+, spin 1/2), 2.10 eV for interstitial N (3+), 3.41 eV for Al on N (3+, spin 1/2), 2.48 eV for interstitial N (2+, spin 1/2), 3.57 eV for interstitial Al (2+, spin 1/2), 3.75 eV for Al on O (2+, spin 1/2), 6.16 eV for Al on N (2+), 3.82 eV for interstitial N (+), 9.03 eV for O on Al (2+, spin 1/2), 7.01 eV for N on Al (+, spin 1/2), 7.86 eV for Al on O (+), 9.46 eV for O on Al (+) and 10.31 eV for Al on N (+, spin 1/2). O on N (+) has 4 Al at 1.84 to 1.97 Å, where N had 4 Al at 1.81 to 1.90 Å.", "n-type limit: 1.32 eV, counted from the conduction-band bottom into the gap. With the Fermi level there, N on O (−) costs nothing. This is with chemical potentials, counted from the elements at 0 K, of 0.00 eV for Al, −5.51 eV for O and −3.26 eV for N, in equilibrium with elemental Al, solid AlN from the Materials Project and solid Al₂O₃ from the Materials Project.", "In that growth, with the Fermi level at the conduction-band bottom, the formation energies, in the order in which the acceptors would pin it, are −1.32 eV for N on O (−), −3.67 eV for the Al vacancy (3−), 0.66 eV for O on Al (5−), 1.91 eV for N on Al (6−), 2.08 eV for N on Al (5−, spin 1/2), 1.11 eV for the Al vacancy (2−, spin 1/2), 2.59 eV for O on Al (4−, spin 1/2), 1.35 eV for interstitial O (2−), 3.15 eV for N on Al (4−), 3.04 eV for interstitial N (3−), 4.08 eV for the N vacancy (4−, spin 1/2), 4.38 eV for the N vacancy (3−), 4.84 eV for O on Al (3−), 5.43 eV for N on Al (3−, spin 1/2), 3.81 eV for the N vacancy (2−, spin 1/2), 8.38 eV for Al on N (4−), 9.11 eV for Al on O (4−, spin 1/2), 5.21 eV for interstitial N (2−, spin 1/2), 8.28 eV for Al on N (3−, spin 1/2), 8.80 eV for Al on O (3−), 6.74 eV for N on Al (2−, spin 1), 7.00 eV for O on Al (2−, spin 1/2), 3.64 eV for the N vacancy (−), 8.61 eV for Al on O (2−, spin 1/2), 8.94 eV for Al on N (2−), 5.03 eV for interstitial O (−, spin 1/2), 5.84 eV for interstitial N (−), 8.46 eV for Al on O (−), 8.71 eV for N on Al (−, spin 1/2), 9.35 eV for Al on N (−, spin 1/2) and 9.53 eV for O on Al (−, spin 1). Where a defect costs more at a greater charge, by these energies it never takes that charge with the Fermi level in the gap. For a lower form of interstitial N (3−) there is only a rough estimate from PBEsol, by which it would pin the Fermi level later. N on O (−) has 4 Al at 1.80 to 1.89 Å, where O had 4 Al at 1.84 to 1.97 Å.", "HSE06 often falls short in a gap this wide. DD-RSH-CAM, a hybrid whose exact exchange follows the crystal's screening in r²SCAN, puts the band edges 7.3 eV apart, by our DFT code and without spin–orbit coupling. In oxides that is often 0.5 eV or more too wide. With its edges in place of HSE06's, the same defects would give a p-type limit of 3.92 eV and an n-type limit of 1.74 eV. In our tests on four oxides and nitrides, published n-type limits lay within about 0.2 eV of DD-RSH-CAM's, and three p-type ones between the two hybrids'.", "O on Al (3+), N on Al (2+), N on Al (4+) and N on Al (3+) are left out, since each doesn't hold that charge here, and takes electrons from the valence band or from distant atoms. Whether a defect holds a charge was tested only in PBEsol or r²SCAN, so a state that is left out might be held with the Fermi level between r²SCAN's band edge and HSE06's. A hole or an electron in a wide orbital that is made of a band's own states is taken to move with that band's edge from r²SCAN to HSE06. The formation energies above include that change, which is 0.78 eV for N on Al (+, spin 1/2) and 0.78 eV for the Al vacancy (2−, spin 1/2).", "Another form of this crystal is 4 meV per atom lower, so this one may be unstable to a distortion that this supercell can't hold."]}, "run_times": {"this_property": ["Our DFT code, r²SCAN single point (14 atoms, 4×4×4 k-mesh): 5 s on 4 vCPUs (AMD EPYC).", "Our DFT code, HSE06 single point (14 atoms, 50 k-points): 9 s on 16 vCPUs (AMD EPYC).", "Our DFT code, r²SCAN single point with band energies (14 atoms, 5×5×5 k-mesh, bands at 4 k-points): 9 s on 4 vCPUs (AMD EPYC).", "Our DFT code, r²SCAN DFPT Γ-point phonons, permittivity and Born charges with their ground state (14 atoms, 4×4×4 k-mesh, further k-points of its own for the field's response): 13 s on 16 vCPUs (AMD EPYC).", "pydefect, finite-size charge corrections, 221 runs: 2 to 9 s each on 4 vCPUs, summing to 15 min.", "Our DFT code, r²SCAN DFPT permittivity and Born charges with their ground state (14 atoms, 4×4×4 k-mesh, further k-points of its own for the field's response): 6 s on 16 vCPUs (AMD EPYC).", "Our DFT code, RPA@r²SCAN dielectric matrix at one q-point with its ground state (14 atoms, 4 k-points, 1,141 empty bands, 150 eV screening cutoff): 10 s on 16 vCPUs (AMD EPYC).", "Our DFT code, DD-RSH-CAM single point (14 atoms, 50 k-points): 15 s on 16 vCPUs (AMD EPYC).", "Its runs, timed or not, include those on the perfect crystal, and any on an element, but not those behind its hull of competing phases."]}}